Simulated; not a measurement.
{"formula": "Ti2PtGa", "space_group": "P4/mmm", "property": "optical response and colour of a metal", "method": {"name": "r²SCAN", "program": "dft", "known_error": "In our tests on 21 metals, its reflectance near 633 nm missed the measured one by 4 percentage points in the median, but by 19 to 28 in copper, TiN and AuAl₂, and in an earlier test by 38 in VN."}, "notes": ["The spectrum is that of independent particles, without local fields or spin–orbit coupling. The free electrons' damping isn't calculated, but taken as 0.1 eV. The transitions between bands are smeared by 0.1 eV, and their lifetimes, which would smooth peaks and dips, are left out.", "A reflectance is a flat surface's at normal incidence, and the colour is that of its mirror reflection in daylight. They and ε are means over polarisations. The film is free-standing and has that mean ε, and the sunlight is AM1.5G. The sphere is far smaller than the wavelength, and a value for a range is a mean over photon energy.", "These are the figures of the magnetic order that is given, and can change much with that order. The plasma energy and colour can be far off if the moments are false.", "The lowest plasmon is taken as the first energy at which ε₁ rises through zero with an ε₂ under 2, or under 5 if that zero is sharp. The strongest peak of energy loss can lie far higher. Over 8 eV ε₁ often grazes zero, so the plasmon can be many eV wide, and another zero could have counted. Its energy hasn't been tested against measurement.", "The remaining notes are on the crystal's structure and ground state.", "r²SCAN can give a metal moments that are too large, or that the real one lacks, and can choose the wrong order."], "caution": "The crystal's structure or ground state is in some doubt; see the notes after the results.", "values": {"unscreened_plasma_energy_of_free_electrons_eV": 3.51, "least_unscreened_plasma_energy_over_polarisations_eV": 2.8, "polarisation_of_plasmon_and_onset": "across c", "lowest_plasmon_eV": 13.58, "interband_onset_eV": null, "reflectance_percent": {"450 nm": 50, "550 nm": 55, "633 nm": 54, "650 nm": 54}, "permittivity_at_633_nm": {"ε1": -0.92, "ε2": 19}, "interband_ε2": {"0.5 eV": 90, "0.75 eV": 74, "1 eV": 48, "1.25 eV": 29, "1.5 eV": 22, "2 eV": 19, "3 eV": 12, "5 eV": 12}, "plasmonic_quality_−ε1/ε2_at_633_nm": 0.05, "colour_CIELAB": {"L*": 78, "a*": -2, "b*": 4, "C*": 4}, "sunlight_absorbed_by_an_opaque_piece_percent": 39, "daylight_through_a_10_nm_film_percent": 24, "width_of_hyperbolic_range_eV": 0.0, "absorption_of_a_small_sphere_in_water_um2_per_um3": {"400 to 700 nm": 17, "700 to 1350 nm": 5.3}, "mean_interband_ε2_from_800_to_2500_nm": 50}, "structure": {"cell": {"a": 3.365, "c": 5.581}, "sites": [["Ti", "2g", 0, 0, 0.247], ["Pt", "1c", 0.5, 0.5, 0], ["Ga", "1d", 0.5, 0.5, 0.5]], "relaxed_in": "r²SCAN", "starting_structure": "a calculated one from the Alexandria database"}, "ground_state": {"method": "r²SCAN", "program": "dft", "energy_above_hull_meV_per_atom": 109, "magnetic_order": "antiferromagnetic"}, "notes_on_the_results": {"notes": ["The free electrons' plasma energy is 3.51 eV (3.8 across c and 2.8 along c). The plasmon is given for light polarised across c, where the crystal conducts best. That polarisation's ε₁ first rises through zero at 3.04 eV, but with an ε₂ of 12 that is too damped to count as a plasmon. The lowest zero that is sharp, or has little loss, is the plasmon at 13.58 eV.", "Up to 8 eV, the mean ε₂ of the transitions between bands has a local peak of 14 at 4.6 eV. For light polarised across c, the ε₂ of the transitions between bands is already over 1 at 0.3 eV, the lowest energy that is looked at, so no onset is given. A clear window, in which it stays under 1 just above the plasmon, is looked for only where the plasmon lies under 5 eV.", "At 633 nm, by axis, ε is −1.5 + 18i across c and 0.29 + 21i along c.", "The absorption of a small sphere of it in water has no strong, clear peak between 0.5 and 5 eV, but rises to 44 μm² per μm³ by 5 eV. The sphere's plasmon needs ε₁ near −3.5 and a small ε₂.", "From 0.33 eV to 0.70 eV, ε₁ is negative for one polarisation and positive for another, and that is the widest of several such stretches. But to count as hyperbolic it has to be larger in size than ε₂ in both, and no such range is 0.05 eV wide. Within that stretch it comes nearest at 0.48 eV, where ε is −60 + 97i across c and 38 + 115i along c.", "The remaining notes are on the crystal's structure and ground state.", "Another structure of this formula, one from Alexandria in space group P4/mmm too but with its atoms arranged differently, lies 98 meV per atom below the crystal."]}, "run_times": {"this_property": ["r²SCAN single point with independent-particle optics (8 atoms, 1,600 k-points, 800-point k-mesh for the optics, 126 bands, k·p interpolation between the k-points, spin-polarised): 72 s on 16 vCPUs (Intel Xeon)."]}}